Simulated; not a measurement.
{"material": "amorphous C₇₂B₂₈ at 2.901 g/cm³", "nominal_atomic_percent": {"B": 28.0, "C": 72.0}, "how_its_cells_were_made": "Learned potentials (NEPs) cooled 6 melts of about 100 atoms (starting temperature 4200 to 4800 K) at 9.2 to 39 K/ps, at the stated density. Of several coolings of each, the amorphous one of lowest energy was annealed by the learned potential PET-MAD. The amorphous ones were 6 from NEP89. VASP, in r²SCAN+rVV10 without spin, then relaxed each glass's atoms at 0 K. Springs hindered gas molecules from forming while it was hot. The density is an input. So fast a quench leaves far more dangling bonds than a real film has, and the composition may really crystallise or unmix.", "cell": "Number 5 of 6. One cell's values scatter about the glass's.", "atoms_in_the_cell": {"B": 28, "C": 72}, "structure": {"method": "A learned potential's quench, last relaxed in r²SCAN+rVV10 by our DFT code.", "cubic_cell_side_angstrom": 8.743, "positions_angstrom": {"B": [[2.63, 1.46, 8.71], [5.13, 7.19, 3.57], [6.11, 6.06, 0.8], [1.97, 4.36, 7.52], [2.13, 6.83, 1.58], [3.99, 0.54, 0.38], [5.41, 1.96, 0.82], [2.09, 6.75, 3.88], [5.13, 3.98, 7.1], [7.03, 3.36, 0.66], [2.78, 2.85, 7.07], [8.08, 3.54, 2.49], [4.51, 4.23, 1.19], [7.89, 5.42, 0.49], [3.13, 4.06, 2.61], [0.94, 3.5, 5.48], [4.81, 7.35, 7.56], [6.19, 2.2, 2.77], [2.55, 8.37, 8.72], [6.06, 1.58, 5.88], [8.62, 6.53, 3.69], [2.03, 5.34, 2.93], [1.47, 0.79, 4.82], [7.09, 0.28, 7.59], [0.89, 3.41, 0.23], [6.46, 6.51, 5.65], [3.46, 5.23, 3.84], [4.26, 7.84, 5.26]], "C": [[3.68, 4.36, 5.18], [7.08, 6.59, 7.12], [5.67, 0.87, 2.06], [8.72, 2.67, 7.81], [7.24, 2.79, 7.97], [2.98, 3.87, 1.08], [7.87, 0.46, 4.95], [6.3, 7.73, 7.69], [1.03, 0.75, 1.98], [4.08, 6.47, 6.51], [4.93, 1.62, 8.18], [4.39, 1.95, 5.79], [5.93, 4.66, 3.79], [2.1, 4.74, 0.21], [6.67, 4.06, 7.31], [7.84, 8.35, 1.66], [3.77, 6.89, 1.47], [0.52, 8.01, 6.85], [8.47, 0.85, 2.24], [1.49, 5.98, 0.49], [0.56, 1.47, 7.63], [0.83, 2.21, 4.67], [1.99, 1.54, 7.25], [0.43, 8.42, 5.33], [3.32, 2.8, 3.51], [4.29, 2.66, 7.26], [0.94, 4.25, 3.12], [4.68, 5.09, 6.07], [4.19, 0.58, 2.08], [7.8, 2.03, 2.92], [2.58, 0.42, 6.57], [0.25, 6.52, 8.65], [5.86, 7.64, 0.48], [5.84, 7.7, 4.89], [8.64, 0.17, 7.84], [2.33, 4.15, 5.91], [4.1, 7.87, 2.6], [8.54, 4.6, 5.41], [7.25, 5.91, 2.01], [1.43, 8.33, 1.13], [4.88, 5.6, 3.21], [0.1, 8.01, 0.45], [0.48, 5.87, 5.97], [1.82, 5.48, 6.43], [7.11, 4.12, 5.83], [6.82, 2.76, 5.11], [8.62, 6.68, 7.12], [2.09, 7.88, 7.14], [1.91, 1.86, 2.27], [2.17, 2.57, 0.94], [3.66, 0.6, 5.64], [8.44, 4.0, 1.04], [6.8, 5.4, 8.06], [3.21, 7.82, 3.85], [1.57, 2.87, 3.45], [4.26, 3.0, 4.67], [6.54, 0.23, 5.11], [7.82, 7.07, 2.52], [8.5, 4.95, 3.87], [5.71, 3.31, 1.36], [2.7, 6.59, 6.67], [6.36, 1.56, 7.56], [6.1, 5.1, 5.23], [4.27, 7.69, 0.23], [3.23, 1.41, 2.95], [4.74, 5.69, 1.63], [8.04, 1.92, 4.46], [0.73, 7.01, 4.8], [2.81, 0.5, 4.13], [5.71, 3.12, 4.03], [6.41, 8.61, 1.4], [7.23, 4.75, 3.02]]}}, "density": {"method": "It's an input.", "g_per_cm3": 2.9}, "pressure": {"method": "The static pressure at that density, in r²SCAN+rVV10 by our DFT code.", "known_error": "It was within 1.5 GPa of VASP's in 19 films. It depends on the quench, and isn't a prediction of a deposited film's stress.", "gpa": 7.5}, "thermal_conductivity": {"method": "Calculated by the harmonic theory of Allen and Feldman, in r²SCAN+rVV10 without spin, by our plane-wave PAW DFT code. That relaxed the cell's atoms again at its volume, to 0.003 eV/Å, and found its force constants by perturbation theory, at 500 eV and the k-point (¼, ¼, ¼). They were interpolated to 4×4×4 wavevectors, with the long-ranged forces of the Born charges. A mode's diffusivity sums its couplings to the others by the heat flux, and we gave that sum's delta function a Gaussian's standard deviation of 2.7 meV, which is four spacings of the lower half of the modes. The modes have Bose–Einstein statistics, and the structure is frozen at every temperature. Anharmonicity, the long free paths of sound waves, any electrons' heat and a film's interfaces are left out.", "known_error": "It failed its check, and can read far too low. For 17 films of silicon nitride, silicon and carbon at room temperature, it gave a median 0.7 of the measured value, and 0.4 to 1.0 for eight in ten. It told them apart no better than one constant does. Hydrogenated silicon came out at a third of the measured value, and a bulk diamond-like carbon at under a tenth. Three carbon films read 0.8 to 1.5 at room temperature, and 0.4 to 0.9 at 100 K.", "cautions": ["Some of these results are doubtful; see the notes after them."], "at_300_k_w_per_m_k": 2.09, "along_x_y_and_z_at_300_k_w_per_m_k": [2.27, 2.39, 1.6], "by_temperature_w_per_m_k": {"100 K": 0.462, "150 K": 0.896, "200 K": 1.34, "250 K": 1.75, "300 K": 2.09, "400 K": 2.59, "500 K": 2.91, "600 K": 3.13}, "notes_on_the_results": {"cautions": ["In this cell, halving or doubling the Gaussian changes the value at 300 K by 11%.", "In this cell, halving or doubling the Gaussian changes the value at 100 K by 36%."]}}, "dielectric_response": {"method": "Perturbation theory in r²SCAN+rVV10 by our DFT code, on a shifted 2×2×2 mesh, with the ions' part from the harmonic modes at Γ. One soft mode can dominate that part in a cell.", "known_error": "These weren't checked against measurements, and defect levels in a quenched cell's gap can inflate them. In 16 cells the electronic constant was a median 7% above that of a method in VASP, and the static one 11%.", "electronic_dielectric_constant": 14.2, "static_dielectric_constant": 18.5, "mean_born_charges_e": {"B": 1.29, "C": -0.5}}, "run_times": ["r²SCAN+rVV10 relaxation, perturbation theory with a field and Allen–Feldman sums in our DFT code (100 atoms): 348 s on 16 vCPUs (AMD EPYC)."]}